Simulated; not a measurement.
{"property": "binding of a point defect to a dislocation", "host": "AlAs", "host_structure": "zinc-blende", "dislocation": "30° Shockley partial", "burgers_vector": "1/6⟨112⟩, 2.32 Å long", "line": "⟨110⟩", "glide_plane": "{111}", "core": "Al core", "form": "glide set, with its core atoms paired along the line", "defect": "Ga in place of As", "series": ["Substitutes for As, and its vacancy, at the 30° Shockley partial (Al core) in AlAs, by defect", "Ga in place of As at the dislocations of AlAs, by dislocation"], "definition": "The defect's energy in the perfect crystal less that at its best place found at the core, each over the same cell without it, so that a positive value means attraction. The defect is defined by the atoms added and removed, and may take any shape. The main value has the Fermi level at the middle of each method's own gap, and on each side the charge that HSE06 makes stable there, among those found. The cores' own bands keep their filling.", "cell": "A periodic cell of 576 atoms, 16.1 Å long along the line, has two straight dislocations of opposite sign, joined by a ribbon of intrinsic stacking fault. Each lies 19 Å from the nearest other, and the cell was strained to cancel its mean stress, except along the line. The two cores are chemically unlike, and can carry opposite charges, which shifts each one's electrostatic potential. One dislocation takes the defect.", "method": "Plane-wave PAW DFT in our DFT code, at 0 K, with no vibrations or spin–orbit coupling. Every run has a cutoff of 330 eV (the middle of its fade, and below the program's default for many elements), with our DFT code's larger frozen core for As, and Gaussian smearing of 0.01 eV. r²SCAN relaxed the structures, at its own lattice. The values in HSE06 and a dielectric-dependent r²SCAN hybrid (12.1% exact exchange, which is 1/ε∞ in r²SCAN) are single points on those. Each supercell's energy follows our DFT code's search for lower electronic states, magnetic ones included. The reference is a perfect supercell of 576 atoms with the same length along the line. Forces are under 0.02 eV/Å, at the k-point (¼, ¼, ¼). Charged cells have Kumagai and Oba's correction, with r²SCAN's static permittivity (a mean of 10.3), and the two cells are aligned by the potential at the atoms farthest from the cores. A charge counts only where our own test finds its carriers bound to the defect, and not spread through the cell or along a core. A carrier that only a hybrid's own relaxation would trap is missed.", "search": "At the core the learned potential PET-MAD made 68 relaxations, from unlike sites and from random leaps. At each charge of the main search another learned potential relaxed 48 starts. DFT relaxed 30 structures: the lowest of those and some sites picked for their strain or bonding, and at other charges its own lowest and some with a bond opened. The perfect crystal was searched likewise, with 14 in DFT.", "known_errors": "This kind of calculation missed its small check against measurements. In Si, r²SCAN binds neutral O 44% and neutral B 90% more strongly than measured, and neutral Au 53% more weakly, though measurements average over sites. A weaker check of sites, mostly against images of nitride alloys, passed with 9 of 10: in eight cases in GaN, AlN and diamond (four from one experiment) r²SCAN puts the solute on the observed side of the core, as its size alone would, and in GaN it picks the dislocation that gathers more Al, but not the one that gathers more Mg. Binding energies in other hosts, and the charge levels, are unchecked. In 15 repeats, a cell with 1.8 times the atoms changed r²SCAN's binding by 0.025 eV (3%) on average, and by up to 0.08 eV (20%) for a charged dopant in GaAs. In 5, a longer line changed it by 0.016 eV (1%) on average. In 29 random cases, two searches from different seeds, one twice as wide and neither with exchanges of atoms, gave main values within 0.05 eV in 25. For a vacancy and an interstitial in SiC they differed by 0.6 and 0.7 eV (19 and 66%). In 6 cases the energy at some charge differed by over 0.1 eV, so the other charges and the levels are less sure. On 67 bindings in 14 semiconductors, r²SCAN in VASP differed by 0.024 eV (2%) on average, and at most by 0.18 eV (43%), for Cu in InP. That leaves out five in which VASP ended in another spin state, and those in which it gave no value. In 58 tests of r²SCAN, PBEsol and RPBE on small cells, these settings gave forces within 0.5% of those at 600 eV with the default cores.", "charge": {"at_the_core": 0, "in_the_perfect_crystal": 0}, "binding_energy_eV": {"r²SCAN": 1.47, "HSE06": 1.51, "dielectric-dependent r²SCAN hybrid": 1.49}, "agreement": "All find attraction. They span 0.04 eV, or 3% of their mean size.", "by_charge": {"+3": {"r²SCAN at the core": "5 Al at 2.40–2.97 Å, 1.0 μB, but not stable while the clean core is neutral, so the core itself may hold these carriers", "r²SCAN in the perfect crystal": "not calculated"}, "+2": {"r²SCAN at the core": "5 Al at 2.37–2.85 Å, 0.0 μB, but not stable while the clean core is neutral, so the core itself may hold these carriers", "r²SCAN in the perfect crystal": "3 Al at 2.47–2.98 Å, 0.0 μB, and metastable, as freeing carriers to a band gains 0.33 eV"}, "+1": {"r²SCAN at the core": "5 Al at 2.37–2.89 Å, 1.0 μB", "r²SCAN in the perfect crystal": "4 Al at 2.61 Å, 3.0 μB", "binding_eV": {"r²SCAN": 1.74, "HSE06": 1.7}}, "0": {"r²SCAN at the core": "5 Al at 2.37–2.92 Å, 0.0 μB", "r²SCAN in the perfect crystal": "4 Al at 2.51–2.52 Å, 2.0 μB", "binding_eV": {"r²SCAN": 1.47, "HSE06": 1.51}}, "−1": {"r²SCAN at the core": "4 Al at 2.47–2.53 Å, 1.0 μB, but not stable while the clean core is neutral, so the core itself may hold these carriers", "r²SCAN in the perfect crystal": "4 Al at 2.42–2.45 Å, 1.0 μB"}, "−2": {"r²SCAN at the core": "4 Al at 2.39–2.44 Å, 0.0 μB, but not stable while the clean core is neutral, so the core itself may hold these carriers", "r²SCAN in the perfect crystal": "4 Al at 2.37–2.38 Å, 0.0 μB"}}, "charge_levels": {"about": "Transitions between the charges that count, in eV above the perfect crystal's valence edge, so with no shallow, hydrogen-like ones. HSE06 has only the charges that r²SCAN makes stable, or nearly so, in or near its gap, at the core or in the crystal. The core's are given only within the window in which the clean core stays neutral, as judged by the clean array's bands and by opening a bond to trap two carriers.", "r²SCAN": {"crystal's_gap": 1.81, "in_the_perfect_crystal": {"+1/0": 0.44, "0/−1": 0.85, "−1/−2": 1.32}, "window": [0.69, 1.4], "at_the_core": {"+1/0": 0.72}, "binding_eV_with_the_Fermi_level_at_the_window's_ends": [1.5, 0.83]}, "HSE06": {"crystal's_gap": 2.09, "in_the_perfect_crystal": {"+1/0": 0.68, "0/−1": 1.05, "−1/−2": 1.51}, "window": [0.86, 1.83], "at_the_core": "none found", "binding_eV_with_the_Fermi_level_at_the_window's_ends": [1.54, 0.4]}}, "by_place": {"about": "r²SCAN's binding at each unlike place that it relaxed, with the charge 0 there and in the perfect crystal.", "columns": ["x from the core's middle (Å)", "y", "the clean site's volume (% over the crystal's)", "nearest atoms", "binding (eV)"], "rows": [[2.0, -0.5, 0.3, "5 Al at 2.37–2.92 Å, with 0 μB, for 2 in the crystal", 1.47], [-1.8, -0.5, -0.8, "5 Al at 2.37–2.90 Å, with 0 μB, for 2 in the crystal", 1.36], [2.1, -0.5, 8.7, "4 Al at 2.49–2.58 Å, with 0 μB, for 2 in the crystal", 0.95], [-0.3, -3.2, 4.3, "4 Al at 2.49–2.80 Å, with 0 μB, for 2 in the crystal", 0.58], [-0.5, -3.8, 4.3, "4 Al at 2.48–2.66 Å, with 0 μB, for 2 in the crystal", 0.48], [-0.4, -3.7, 4.3, "4 Al at 2.38–2.42 Å, with 0 μB, for 2 in the crystal", 0.33], [-0.9, 6.3, -2.2, "4 Al at 2.41–2.58 Å, with 0 μB, for 2 in the crystal", 0.1], [8.8, -10.3, 0.0, "4 Al at 2.46–2.58 Å", 0.04, "between the dislocations"]]}, "structures_in_r²SCAN": {"about": "Of the main states. Atoms are given in Å from the guest, with z along the line, and at the core y normal to {111}. The crystal's nearest neighbours are 2.46 Å apart. A Löwdin charge depends on its basis, and suits only a comparison of the two places.", "clean_core": {"period_ang": 8.03, "in_8.03_ang_of_line": {"rings_of_3_4_5_or_7_atoms": {"5": 3}, "atoms_without_their_four_usual_neighbours": {"Al bonded to 1 Al and 3 As": 2}}, "shortest_and_longest_bonds_ang": {"Al–As": [2.41, 2.56], "Al–Al": [2.59, 2.59]}, "least_and_greatest_bond_angle_deg": [87, 128]}, "at_the_core": {"ang_from_the_core's_middle": 2.1, "side": "away from the extra half-plane (stretched)", "clean_site's_Voronoi_volume_percent_over_the_crystal's": 0.3, "clean_site's_neighbours": {"Al": 4}, "electron's_potential_energy_at_the_clean_site_over_the_far_atoms'_eV": 0.3, "nearest_atoms": "5 Al at 2.37–2.92 Å", "ang_off_its_site": 0.53, "host_atoms_that_moved_over_0.3_bonds": 0, "Lowdin_charge_e": -0.61, "moment_added_to_the_cell_muB": 0.0, "atoms": ["Ga 0.00 0.00 0.00", "Al -1.92 1.13 0.81", "Al 1.46 0.88 -1.72", "Al -0.22 -2.43 -0.08", "Al 1.00 0.97 2.26", "Al -1.61 0.97 -2.23", "As 0.14 0.03 -3.69", "As 0.98 -3.22 1.99", "As 1.55 3.35 -1.36", "As 1.04 -3.32 -2.02", "As 3.38 0.07 2.27", "As 3.71 -0.01 -1.74", "As -1.94 3.53 0.95", "As -2.56 -3.25 -0.38", "As -4.02 0.05 1.33", "Al 0.40 4.21 0.68", "As -0.03 0.10 4.37"]}, "in_the_perfect_crystal": {"nearest_atoms": "4 Al at 2.51–2.52 Å", "ang_off_its_site": 0.01, "host_atoms_that_moved_over_0.3_bonds": 0, "Lowdin_charge_e": -0.41, "moment_added_to_the_cell_muB": 2.0, "guest's_Hirshfeld_moment_muB": 0.62, "relaxation_volume_from_the_cell's_pressure_ang3": 5.6, "atoms": ["Ga 0.00 0.00 0.00", "Al 0.13 -2.51 -0.01", "Al -1.26 0.90 1.98", "Al -1.25 0.90 -1.99", "Al 2.41 0.73 -0.01", "As -2.26 -3.24 -0.01", "As -0.02 0.02 3.96", "As 2.31 3.23 -0.01", "As -0.01 0.02 -3.97", "As -3.54 0.01 2.01", "As -3.53 0.01 -2.02", "As 3.53 -0.02 2.03", "As 1.20 -3.32 2.04", "As -1.18 3.34 2.01", "As 1.20 -3.32 -2.05", "As 3.53 -0.02 -2.05", "As -1.18 3.35 -2.02"]}}, "run_times": ["r²SCAN relaxation of the host alone in the dipole's cell, with a search for lower electronic states, in our DFT code (576 atoms): 28 s on one H100.", "a search of a defect's sites and shapes, with the learned potential PET-MAD, 2 runs (576 atoms): 160 to 218 s each on 16 vCPUs (Intel Xeon).", "r²SCAN relaxation of the defect in the dipole's cell, with a search for lower electronic states, in our DFT code, 29 runs (576 atoms): 29 to 260 s each on one H100.", "relaxations with a learned potential, and not DFT, 11 runs (576 atoms): 3 to 12 s each on one shared H100.", "r²SCAN relaxation of the defect in the dipole's cell, with a search for lower electronic states, in our DFT code (576 atoms): 1,838 s on 32 vCPUs (AMD EPYC 9755).", "r²SCAN relaxation of the host after the guest has left, in the dipole's cell, with a search for lower electronic states, in our DFT code, 4 runs (576 atoms): 37 to 57 s each on one H100.", "HSE06 single point of the defect in the dipole's cell, with a search for lower electronic states, in our DFT code, 5 runs (576 atoms): 50 to 58 s each on one H100.", "HSE06 single point of the host alone in the dipole's cell, with a search for lower electronic states, in our DFT code (576 atoms): 48 s on one H100.", "r²SCAN relaxation of carriers that the clean core traps, in the dipole's cell, with a search for lower electronic states, in our DFT code, 2 runs (576 atoms): 27 to 141 s each on one H100.", "HSE06 single point of carriers that the clean core traps, in the dipole's cell, with a search for lower electronic states, in our DFT code (576 atoms): 49 s on one H100.", "dielectric-dependent r²SCAN hybrid single point of the defect in the dipole's cell, with a search for lower electronic states, in our DFT code (576 atoms): 71 s on one H100.", "dielectric-dependent r²SCAN hybrid single point of the host alone in the dipole's cell, with a search for lower electronic states, in our DFT code (576 atoms): 67 s on one H100.", "r²SCAN relaxation of the host alone in the perfect supercell, with a search for lower electronic states, in our DFT code (576 atoms): 24 s on one H100.", "r²SCAN relaxation of the defect in the perfect supercell, with a search for lower electronic states, in our DFT code, 14 runs (576 atoms): 33 to 283 s each on one H100.", "HSE06 single point of the defect in the perfect supercell, with a search for lower electronic states, in our DFT code, 4 runs (576 atoms): 50 to 66 s each on one H100.", "HSE06 single point of the host alone in the perfect supercell, with a search for lower electronic states, in our DFT code (576 atoms): 50 s on one H100.", "dielectric-dependent r²SCAN hybrid single point of the defect in the perfect supercell, with a search for lower electronic states, in our DFT code (576 atoms): 78 s on one H100.", "dielectric-dependent r²SCAN hybrid single point of the host alone in the perfect supercell, with a search for lower electronic states, in our DFT code (576 atoms): 72 s on one H100."]}